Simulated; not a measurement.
{"series": "Wet etching by H₂O₂, as an oxidant, with 2 further water molecules: Si(SiH₃)–SiH₃, with OH or F on the centre", "what_changes": "the number of F groups on the centre", "about": "These values are gathered from the members' own records, and the series may have further members that aren't given here. A pair of members is compared in the methods that have both. The methods disagree on it if two put it in opposite orders, each by more than any stated margin, and it's otherwise too close to tell if one is within that margin. Signs are counted likewise. A percentage is null where the mean size is within the margin. Agreement between methods doesn't show that they're right.", "quantities": [{"quantity": "the free-energy barrier at 25 °C, in kJ/mol, as the largest rise from the separate reactants, their complex or an intermediate", "methods_and_checks": ["Each cluster is a free molecule, whose name gives the bond that breaks after a dash, or as atoms 1 and 2 of its SMILES, and one step's rate isn't a film's etch rate. The functionals' values are def2-TZVPD single points by PySCF 2.15.1, in SMD water unless another continuum is named, on B3LYP-D4's structures, which a learned potential proposed, and with B3LYP-D4's vibrations. Any CCSD(T) is Psi4 1.11's DLPNO, with MP2's correction to the basis limit and ωB97M-V's solvation. The separate reactants are the cluster alone, and the etchant with its waters, each at 1 mol/L but for water, which is pure. Every method's barrier is along the path whose top is the lowest found by ωB97M-V, though it may start from a minimum beside that path, and every method's highest free energy is on that same path, which needn't be the lowest by the other methods. These calculations missed their check against measurements. ωB97M-V's barriers are 13 kJ/mol (17%) off on average for molecules in water, and order 49 of 53 clearly different pairs rightly, but its differences are about as far off as the measured ones are large. Against films' etch rates it's 27 kJ/mol (30%) off for Si, Ge and their compounds, and 44 (54%) too low for metals' oxides. It orders only 24 of 35 clear pairs of films rightly, and wrongly makes nitride faster than silica in dilute HF, and Ge slower than Si in H₂O₂.", "In our oxidations by peroxides, ωB97M-V is on average 14 kJ/mol (about 12% of the barrier) above CCSD(T) at 100 highest saddles whose O–O is over 1.7 Å, by up to 49, but on average level with it at 292 shorter ones. So a barrier with a long O–O is probably too high, and its choice between two mechanisms with unlike O–O lengths is unreliable.", "The products' complex is the lowest oxidised form that was found, which may lie further steps beyond the last saddle."], "members": [{"member": "Si(SiH₃)(OH)₂–SiH₃", "note": "Oxidation in several steps.", "ωB97M-V": 91.8, "PBE0-D3(BJ)": 84.2, "r²SCAN-D4": 69.2, "LC-ωPBE-D3(BJ)": 110.1, "CCSD(T)": 99.5, "ωB97M-V in C-PCM": 97.7}, {"member": "Si(SiH₃)F₂–SiH₃", "note": "Oxidation in several steps.", "ωB97M-V": 76.7, "PBE0-D3(BJ)": 67.8, "r²SCAN-D4": 46.0, "LC-ωPBE-D3(BJ)": 85.1, "CCSD(T)": 88.3, "ωB97M-V in C-PCM": 88.4}], "agreement": {"margin": 4.0, "all methods": {"on_each_member's_sign": {"agree": 2, "disagree": 0}, "on_each_pair's_order": {"agree": 1, "disagree": 0}}, "PBE0-D3(BJ) against ωB97M-V": {"on_each_member's_sign": {"agree": 2, "disagree": 0}, "on_each_pair's_order": {"agree": 1, "disagree": 0}, "mean_difference": -8.25, "mean_absolute_difference_as_percent_of_the_mean_size": 9.8, "mean_absolute_difference_in_changes_between_members_as_percent_of_their_mean_size": 8.6}, "r²SCAN-D4 against ωB97M-V": {"on_each_member's_sign": {"agree": 2, "disagree": 0}, "on_each_pair's_order": {"agree": 1, "disagree": 0}, "mean_difference": -26.6, "mean_absolute_difference_as_percent_of_the_mean_size": 31.6, "mean_absolute_difference_in_changes_between_members_as_percent_of_their_mean_size": 53.6}, "LC-ωPBE-D3(BJ) against ωB97M-V": {"on_each_member's_sign": {"agree": 2, "disagree": 0}, "on_each_pair's_order": {"agree": 1, "disagree": 0}, "mean_difference": 13.3, "mean_absolute_difference_as_percent_of_the_mean_size": 15.8, "mean_absolute_difference_in_changes_between_members_as_percent_of_their_mean_size": 65.6}, "CCSD(T) against ωB97M-V": {"on_each_member's_sign": {"agree": 2, "disagree": 0}, "on_each_pair's_order": {"agree": 1, "disagree": 0}, "mean_difference": 9.65, "mean_absolute_difference_as_percent_of_the_mean_size": 11.5, "mean_absolute_difference_in_changes_between_members_as_percent_of_their_mean_size": 25.8}, "ωB97M-V in C-PCM against ωB97M-V": {"on_each_member's_sign": {"agree": 2, "disagree": 0}, "on_each_pair's_order": {"agree": 1, "disagree": 0}, "mean_difference": 8.8, "mean_absolute_difference_as_percent_of_the_mean_size": 10.4, "mean_absolute_difference_in_changes_between_members_as_percent_of_their_mean_size": 38.4}}}, {"quantity": "the path's highest free energy above the separate reactants at 25 °C, in kJ/mol", "methods_and_checks": ["Each cluster is a free molecule, whose name gives the bond that breaks after a dash, or as atoms 1 and 2 of its SMILES, and one step's rate isn't a film's etch rate. The functionals' values are def2-TZVPD single points by PySCF 2.15.1, in SMD water unless another continuum is named, on B3LYP-D4's structures, which a learned potential proposed, and with B3LYP-D4's vibrations. Any CCSD(T) is Psi4 1.11's DLPNO, with MP2's correction to the basis limit and ωB97M-V's solvation. The separate reactants are the cluster alone, and the etchant with its waters, each at 1 mol/L but for water, which is pure. Every method's barrier is along the path whose top is the lowest found by ωB97M-V, though it may start from a minimum beside that path, and every method's highest free energy is on that same path, which needn't be the lowest by the other methods. These calculations missed their check against measurements. ωB97M-V's barriers are 13 kJ/mol (17%) off on average for molecules in water, and order 49 of 53 clearly different pairs rightly, but its differences are about as far off as the measured ones are large. Against films' etch rates it's 27 kJ/mol (30%) off for Si, Ge and their compounds, and 44 (54%) too low for metals' oxides. It orders only 24 of 35 clear pairs of films rightly, and wrongly makes nitride faster than silica in dilute HF, and Ge slower than Si in H₂O₂.", "In our oxidations by peroxides, ωB97M-V is on average 14 kJ/mol (about 12% of the barrier) above CCSD(T) at 100 highest saddles whose O–O is over 1.7 Å, by up to 49, but on average level with it at 292 shorter ones. So a barrier with a long O–O is probably too high, and its choice between two mechanisms with unlike O–O lengths is unreliable.", "The products' complex is the lowest oxidised form that was found, which may lie further steps beyond the last saddle."], "members": [{"member": "Si(SiH₃)(OH)₂–SiH₃", "ωB97M-V": 91.8, "PBE0-D3(BJ)": 84.2, "r²SCAN-D4": 69.2, "LC-ωPBE-D3(BJ)": 110.1, "CCSD(T)": 99.5, "ωB97M-V in C-PCM": 97.7}, {"member": "Si(SiH₃)F₂–SiH₃", "ωB97M-V": 76.7, "PBE0-D3(BJ)": 67.8, "r²SCAN-D4": 46.0, "LC-ωPBE-D3(BJ)": 85.1, "CCSD(T)": 88.3, "ωB97M-V in C-PCM": 88.4}], "agreement": {"margin": 4.0, "all methods": {"on_each_member's_sign": {"agree": 2, "disagree": 0}, "on_each_pair's_order": {"agree": 1, "disagree": 0}}, "PBE0-D3(BJ) against ωB97M-V": {"on_each_member's_sign": {"agree": 2, "disagree": 0}, "on_each_pair's_order": {"agree": 1, "disagree": 0}, "mean_difference": -8.25, "mean_absolute_difference_as_percent_of_the_mean_size": 9.8, "mean_absolute_difference_in_changes_between_members_as_percent_of_their_mean_size": 8.6}, "r²SCAN-D4 against ωB97M-V": {"on_each_member's_sign": {"agree": 2, "disagree": 0}, "on_each_pair's_order": {"agree": 1, "disagree": 0}, "mean_difference": -26.6, "mean_absolute_difference_as_percent_of_the_mean_size": 31.6, "mean_absolute_difference_in_changes_between_members_as_percent_of_their_mean_size": 53.6}, "LC-ωPBE-D3(BJ) against ωB97M-V": {"on_each_member's_sign": {"agree": 2, "disagree": 0}, "on_each_pair's_order": {"agree": 1, "disagree": 0}, "mean_difference": 13.3, "mean_absolute_difference_as_percent_of_the_mean_size": 15.8, "mean_absolute_difference_in_changes_between_members_as_percent_of_their_mean_size": 65.6}, "CCSD(T) against ωB97M-V": {"on_each_member's_sign": {"agree": 2, "disagree": 0}, "on_each_pair's_order": {"agree": 1, "disagree": 0}, "mean_difference": 9.65, "mean_absolute_difference_as_percent_of_the_mean_size": 11.5, "mean_absolute_difference_in_changes_between_members_as_percent_of_their_mean_size": 25.8}, "ωB97M-V in C-PCM against ωB97M-V": {"on_each_member's_sign": {"agree": 2, "disagree": 0}, "on_each_pair's_order": {"agree": 1, "disagree": 0}, "mean_difference": 8.8, "mean_absolute_difference_as_percent_of_the_mean_size": 10.4, "mean_absolute_difference_in_changes_between_members_as_percent_of_their_mean_size": 38.4}}}, {"quantity": "the free energy of the whole reaction with the neutral reagent, between separate molecules with no explicit water at 25 °C, in kJ/mol", "methods_and_checks": ["Each cluster is a free molecule, whose name gives the bond that breaks after a dash, or as atoms 1 and 2 of its SMILES, and one step's rate isn't a film's etch rate. The functionals' values are def2-TZVPD single points by PySCF 2.15.1, in SMD water unless another continuum is named, on B3LYP-D4's structures, which a learned potential proposed, and with B3LYP-D4's vibrations. Any CCSD(T) is Psi4 1.11's DLPNO, with MP2's correction to the basis limit and ωB97M-V's solvation. The separate reactants are the cluster alone, and the etchant with its waters, each at 1 mol/L but for water, which is pure.", "Against eight measured equilibria, ωB97M-V's net reactions are 28 kJ/mol (109%) too favourable for the four in which HF replaces a borate's OH, and 6 (47%) off on average for the rest."], "members": [{"member": "Si(SiH₃)(OH)₂–SiH₃", "ωB97M-V": -546.1, "PBE0-D3(BJ)": -519.1, "r²SCAN-D4": -534.9, "LC-ωPBE-D3(BJ)": -534.3, "CCSD(T)": -556.0, "ωB97M-V in C-PCM": -548.6}, {"member": "Si(SiH₃)F₂–SiH₃", "ωB97M-V": -549.8, "PBE0-D3(BJ)": -523.6, "r²SCAN-D4": -539.0, "LC-ωPBE-D3(BJ)": -538.9, "CCSD(T)": -560.7, "ωB97M-V in C-PCM": -552.3}], "agreement": {"margin": 4.0, "all methods": {"on_each_member's_sign": {"agree": 2, "disagree": 0}, "on_each_pair's_order": {"agree": 0, "disagree": 0, "too_close_to_tell": 1}}, "PBE0-D3(BJ) against ωB97M-V": {"on_each_member's_sign": {"agree": 2, "disagree": 0}, "on_each_pair's_order": {"agree": 0, "disagree": 0, "too_close_to_tell": 1}, "mean_difference": 26.6, "mean_absolute_difference_as_percent_of_the_mean_size": 4.9, "mean_absolute_difference_in_changes_between_members_as_percent_of_their_mean_size": null}, "r²SCAN-D4 against ωB97M-V": {"on_each_member's_sign": {"agree": 2, "disagree": 0}, "on_each_pair's_order": {"agree": 0, "disagree": 0, "too_close_to_tell": 1}, "mean_difference": 11.0, "mean_absolute_difference_as_percent_of_the_mean_size": 2.0, "mean_absolute_difference_in_changes_between_members_as_percent_of_their_mean_size": null}, "LC-ωPBE-D3(BJ) against ωB97M-V": {"on_each_member's_sign": {"agree": 2, "disagree": 0}, "on_each_pair's_order": {"agree": 0, "disagree": 0, "too_close_to_tell": 1}, "mean_difference": 11.4, "mean_absolute_difference_as_percent_of_the_mean_size": 2.1, "mean_absolute_difference_in_changes_between_members_as_percent_of_their_mean_size": null}, "CCSD(T) against ωB97M-V": {"on_each_member's_sign": {"agree": 2, "disagree": 0}, "on_each_pair's_order": {"agree": 0, "disagree": 0, "too_close_to_tell": 1}, "mean_difference": -10.4, "mean_absolute_difference_as_percent_of_the_mean_size": 1.9, "mean_absolute_difference_in_changes_between_members_as_percent_of_their_mean_size": null}, "ωB97M-V in C-PCM against ωB97M-V": {"on_each_member's_sign": {"agree": 2, "disagree": 0}, "on_each_pair's_order": {"agree": 0, "disagree": 0, "too_close_to_tell": 1}, "mean_difference": -2.5, "mean_absolute_difference_as_percent_of_the_mean_size": 0.5, "mean_absolute_difference_in_changes_between_members_as_percent_of_their_mean_size": null}}}]}